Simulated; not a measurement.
{"formula": "Ag2CdSiTe2Se2", "space_group": "C2", "property": "point defect", "of": {"defect": "Te vacancy"}, "method": {"name": "r²SCAN+rVV10 supercell at one k-point, searched from several starting structures in PBEsol, corrected for its size, and set against HSE06's band edges", "program": "VASP 6.6.1, with our DFT code for the band edges and the permittivity, and pydefect 0.10.1 for the correction", "known_error": "Seven anion vacancies' levels were 0.6 eV from measured ones on average; formation energies were 0.5 eV off for Schottky and Frenkel pairs, nearly all in halides, and a like calculation of neutral oxygen vacancies was 0.8 eV off."}, "notes": ["Charges from +2 to −2 were calculated, in a supercell of 48 atoms whose images lie 11.4 Å apart. There, at one mean-value k-point, away from Γ, VASP relaxed 16 defect structures with PBEsol, and then, with r²SCAN+rVV10, the best at each charge that the defect held. A relaxation stops, often at its first step in the second functional, once it is predicted to gain under 4 meV more in the first or 8 meV in the second, and that gain is counted. One that runs out of steps may have up to 50 meV left. The size correction (after Kumagai and Oba) uses a static permittivity of 10.2 to 11.5 by axis.", "The remaining notes are on the crystal's structure and ground state.", "r²SCAN+rVV10 puts Cu's and Ag's filled d levels too high, so such a compound's gap is typically 0.6 to 1.1 eV too narrow, and can close.", "With spin–orbit coupling a gap in r²SCAN+rVV10 is usually too narrow, so it needn't be nearer the real one than the gap without."], "caution": "Some of these results are doubtful; see the notes after them.", "structure": {"cell": {"a": 13.541, "b": 6.044, "c": 6.004, "beta": 114.75}, "sites": [["Ag", "4c", 0.2487, 0, 0.2842], ["Cd", "2a", 0, 0.533, 0], ["Si", "2b", 0, 0.051, 0.5], ["Te", "4c", 0.1277, 0.8039, 0.8387], ["Se", "4c", 0.1102, 0.253, 0.3738]], "relaxed_in": "r²SCAN+rVV10", "starting_structure": "a calculated one from the Open Quantum Materials Database"}, "values": {"host_band_gap_eV": 1.33, "stable_charges": [2, 0, -1, -2], "transition_levels": [{"charges": "+2/0", "above_valence_band_eV": 0.22, "below_conduction_band_eV": 1.11}, {"charges": "0/-1", "above_valence_band_eV": 0.93, "below_conduction_band_eV": 0.4}, {"charges": "-1/-2", "above_valence_band_eV": 1.14, "below_conduction_band_eV": 0.19}], "formation_energy_with_fermi_level_at_valence_band_top_eV": {"+2": 1.2, "+1": 1.82, "0": 1.63, "-1": 2.56, "-2": 3.7}, "formation_energy_with_fermi_level_in_mid_gap_eV": 1.63, "growth_for_these_energies": {"favours_the_defect": "most", "chemical_potentials_from_elements_at_0_K_eV": {"Te": -0.24}, "in_equilibrium_with": ["the phases into which the crystal would decompose, in its place", "elemental Ag", "solid Ag₂Te from the Materials Project"]}, "opposite_growth": {"chemical_potentials_from_elements_at_0_K_eV": {"Te": 0.0}, "in_equilibrium_with": ["the phases into which the crystal would decompose, in its place", "elemental Te"], "adds_to_formation_energy_eV": 0.24}, "unpaired_electrons": {"+2": 0, "0": 0, "-1": 1, "-2": 0}, "capture_of_a_carrier": {"charge_before": 2, "captures": "electron", "zero_phonon_line_eV": 0.7, "relaxation_energy_eV": 0.42, "mean_phonon_energy_meV": 21, "huang_rhys_factor": 19.4, "classical_barrier_to_nonradiative_capture_eV": 0.05, "emission_peak_if_radiative_eV": null, "emission_width_at_300_K_eV": null}}, "ground_state": {"method": "r²SCAN+rVV10", "program": "our DFT code", "energy_above_hull_meV_per_atom": 60, "magnetic_order": "none"}, "notes_on_the_results": {"notes": ["Aligned by the mean electrostatic potential, HSE06's valence-band top lies 0.34 eV below r²SCAN+rVV10's, and its conduction-band bottom 0.20 eV above r²SCAN+rVV10's, whose gap is 0.79 eV with the supercell's settings. These values leave out spin–orbit coupling, which narrows the ground state's gap by 0.11 eV. Unless it is said below, a deep level stays put while those edges move, so its depth changes by that edge's shift.", "The level (+2/0) takes more than one electron at once (negative U), and there the charge +1 lies 0.41 eV higher.", "At a charge of +2, one Ag atom nearby moves 1.0 Å away from the site, and then has 2 Se at 2.53 to 2.59 Å and 1 Te at 2.71 Å, while 2 other Ag atoms move 0.5 to 0.6 Å. At a charge of 0, one Ag atom nearby moves 3.2 Å, into the empty site, and then has 1 Si at 2.55 Å, 2 Ag at 2.74 to 3.08 Å, 1 Cd at 2.82 Å, 2 Se at 2.86 Å and 1 Te at 2.88 Å, while one other Ag atom moves 3.1 Å. At a charge of −1, with one unpaired electron and 56% of the atoms' spin on one Cd, one Si, two Ag and one Te, one Ag atom nearby moves 2.0 Å towards the site, and then has 1 Ag at 2.64 Å, 1 Si at 2.64 Å, 1 Se at 2.70 Å and 1 Cd at 2.86 Å, while one other Ag atom moves 2.0 Å towards the site. At a charge of −2, one Ag atom nearby moves 2.2 Å, into the empty site, and then has 1 Si at 2.48 Å, 1 Cd at 2.74 Å, 1 Ag at 2.77 Å and 1 Se at 2.97 Å.", "These energies put the crystal 60 meV per atom above its competing phases of other formulas, so it is taken as level with them, which narrows the chemical potentials' range or fixes them.", "At a charge of +2 the defect can capture an electron from the conduction-band bottom, which frees 0.70 eV. The atoms then move, by 6.0 amu^½ Å in mass-weighted distance, and give 0.42 eV to phonons, so the emission peaks at 0.29 eV. Of that relaxation, 0.04 eV is the correction for the cell's size, mostly for the ions' polarisation beyond it. The motion and its forces are only those within the cell. By the forces that set off that motion, the phonons' mean energy is 21 meV, and so the Huang–Rhys factor is 19. That makes the band 0.22 eV wide at half its height in the cold, and 0.35 eV at 300 K. The two states' parabolas cross 0.05 eV up, which is the classical barrier to capture without light. Any error in HSE06's gap passes into these energies. This capture is at the level (+2/+1), 0.63 eV above the valence-band top and 0.70 eV below the conduction-band bottom. That isn't among the levels above, since the state at a charge of +1 misses being stable by 0.41 eV where it comes nearest. In that state, with one unpaired electron and 45% of the atoms' spin on one Si and one Se, one Si atom nearby moves 1.3 Å away from the site, and then has 2 Se at 2.31 Å, 1 Te at 2.53 Å and 1 Ag at 2.71 Å. Stiff modes rule the phonons' mean energy, so the Huang–Rhys factor is a lower bound. By these energies so much of what the capture frees goes to phonons that it would hardly give light, so its peak and width are only for information. In our tests in GaN, this method's emission peaks were 0.15 to 0.9 eV too low.", "That near the valence-band top, and at so high a charge, (+2/0) may not lie in the gap at all, given the error of the correction for the cell's size. That near the conduction-band bottom, and at so high a charge, (−1/−2) may not lie in the gap at all, given the error of the correction for the cell's size.", "These further numbers aren't settled. At a charge of +1 the search for a trapped electron found one that is bound by 0.55 eV, but only 19% of it lies on its leading atom. The distortion that traps the electron costs 0.38 eV, so that its light would peak at 0.40 eV.", "No growth is in equilibrium with so unstable a crystal. Its own atoms' chemical potentials are on average 0.06 eV higher than those that are used, and one element's may be many times that, which would shift the formation energies, but not the levels.", "The level (+2/0) lies inside r²SCAN's own valence band, and would leave the gap if it moved with that edge to HSE06's. The level (−1/−2) lies inside r²SCAN's own conduction band, and would leave the gap if it moved with that edge to HSE06's. The charge −1 is stable by only 0.10 eV, which is within this method's error, so it may not be stable at all. At a charge of 0 and −2 it has in effect become Ag on Te's site beside a vacancy of Ag. No barrier to that change was calculated, so a plain vacancy may persist, with other levels. Only the nearest neighbours are listed, so longer bonds may be left out."]}, "run_times": {"this_property": ["Our DFT code, r²SCAN single point, 2 runs (8 atoms): 10 s (48 k-points) and 22 s (200 k-points) on 4 vCPUs.", "Our DFT code, r²SCAN single point with band energies, 3 runs (8 atoms, 96 k-points): from 16 s (bands at 17 k-points) to 44 s (bands at 180 k-points) on 4 vCPUs, summing to 96 s.", "Our DFT code, HSE06 single point with band energies (8 atoms, 75 k-points, bands at 2 k-points): 2.4 min on 16 vCPUs (AMD EPYC).", "Our DFT code, HSE06 single point (8 atoms, 75 k-points): 1.8 min on 16 vCPUs (AMD EPYC).", "Our DFT code, r²SCAN single point with band energies (8 atoms, 100 k-points, bands at 4 k-points): 16 s on 4 vCPUs (AMD EPYC).", "Our DFT code, r²SCAN DFPT Γ-point phonons, permittivity and Born charges with their ground state (8 atoms, 96 k-points, 648-point k-mesh for the density and further k-points of its own for the field's response): 3.2 min on 16 vCPUs (AMD EPYC).", "pydefect, finite-size charge corrections, 22 runs: 2 to 3 s each on 4 vCPUs, summing to 51 s.", "Its runs, timed or not, include those on the perfect crystal, and any on an element, but not those behind its hull of competing phases."]}}